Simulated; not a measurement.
{"formula": "Cs3Bi2Cl9", "space_group": "P-3m1", "property": "phonon spectrum", "method": {"name": "harmonic phonons by finite displacements in r²SCAN+rVV10", "program": "Our DFT code for the forces and phonopy 4.13 for the interpolation, with our own scripts for the force constants and sums", "known_error": "In our tests of r²SCAN, 11 of 136 crystals with a measured structure had an imaginary mode, and in 7 crystals whose lowest mode was at 20i to 73i cm⁻¹, VASP's lay within 9 cm⁻¹ of it."}, "notes": ["The force constants are from frozen waves at 4 distinct wavevectors, on a superlattice that is at least 15 Å across.", "The LO–TO splitting is from Born charges and ε∞ found by perturbation theory in our DFT code with r²SCAN.", "The zone's boundary is listed only where a wave doubles the cell.", "The dispersion's lines are in the reciprocal axes of the conventional cell, and run from Γ up to the wave that doubles the primitive cell. A point with * is interpolated, which is least sure for the lowest branches, and can make a real mode imaginary. At ζ = 0 the longitudinal modes have their shift for that direction.", "A negative frequency is an imaginary one.", "The vibrations are calculated without spin–orbit coupling, which can shift them with such heavy atoms.", "The remaining notes are on the crystal's structure and ground state.", "Without spin–orbit coupling, the gap in r²SCAN+rVV10 of a compound of Pb, Bi or Po can be far wider than the real one, as it is in PbTe and Bi₂Te₃.", "With spin–orbit coupling a gap in r²SCAN+rVV10 is usually too narrow, so it needn't be nearer the real one than the gap without."], "caution": "Some of these results are doubtful; see the notes after them.", "values": {"has_imaginary_modes": null, "highest_frequency_cm-1": 294, "optical_frequencies_at_gamma_cm-1": [24, 24, 33, 34, 39, 39, 44, 46, 46, 49, 49, 49, 49, 52, 53, 74, 75, 75, 84, 85, 85, 89, 89, 92, 110, 110, 112, 112, 116, 125, 189, 189, 210, 246, 246, 259, 259, 288, 291], "frequencies_at_zone_boundary_cm-1": {"A": [-4, -4, 21, 21, 23, 30, 32, 32, 41, 44, 44, 49, 49, 49, 49, 61, 61, 66, 67, 72, 72, 77, 86, 86, 88, 88, 101, 106, 106, 115, 115, 116, 128, 184, 184, 252, 252, 256, 256, 263, 287, 293], "M": [19, 25, 29, 31, 38, 39, 41, 41, 42, 46, 48, 51, 51, 56, 60, 60, 61, 61, 69, 71, 75, 75, 83, 86, 88, 96, 100, 105, 108, 110, 112, 114, 123, 183, 204, 207, 253, 256, 258, 279, 285, 286], "L": [27, 27, 34, 34, 34, 36, 39, 41, 42, 45, 47, 50, 52, 57, 58, 58, 63, 63, 67, 73, 75, 77, 83, 87, 94, 94, 101, 101, 103, 107, 115, 117, 123, 189, 192, 208, 247, 259, 260, 274, 286, 287]}, "dispersion_cm-1": {"(ζ, 0, 0)": {"ζ = 0": [0, 0, 0, 24, 24, 33, 34, 39, 39, 44, 46, 46, 49, 49, 49, 52, 53, 54, 74, 75, 75, 84, 85, 85, 89, 92, 98, 110, 110, 112, 112, 116, 125, 189, 210, 233, 246, 246, 259, 275, 288, 291], "ζ = 1/4*": [19, 19, 22, 32, 33, 37, 38, 42, 42, 44, 46, 46, 48, 50, 53, 54, 57, 60, 73, 75, 77, 77, 81, 82, 92, 92, 103, 106, 108, 111, 111, 118, 122, 187, 202, 222, 247, 254, 260, 276, 287, 290], "ζ = 1/2": [19, 25, 29, 31, 38, 39, 41, 41, 42, 46, 48, 51, 51, 56, 60, 60, 61, 61, 69, 71, 75, 75, 83, 86, 88, 96, 100, 105, 108, 110, 112, 114, 123, 183, 204, 207, 253, 256, 258, 279, 285, 286]}, "(ζ, ζ, 0)": {"ζ = 0": [0, 0, 0, 24, 24, 33, 34, 39, 39, 44, 46, 46, 49, 49, 49, 52, 53, 54, 74, 75, 75, 84, 85, 85, 89, 92, 98, 110, 110, 112, 112, 116, 125, 189, 210, 233, 246, 246, 259, 275, 288, 291], "ζ = 1/3*": [28, 32, 34, 34, 37, 37, 42, 42, 45, 45, 48, 48, 52, 52, 54, 63, 65, 65, 73, 74, 76, 76, 82, 82, 89, 89, 100, 104, 110, 110, 115, 117, 117, 191, 207, 207, 247, 247, 262, 278, 286, 286], "ζ = 1/2": [19, 25, 29, 31, 38, 39, 41, 41, 42, 46, 48, 51, 51, 56, 60, 60, 61, 61, 69, 71, 75, 75, 83, 86, 88, 96, 100, 105, 108, 110, 112, 114, 123, 183, 204, 207, 253, 256, 258, 279, 285, 286]}, "(0, 0, ζ)": {"ζ = 0": [0, 0, 0, 24, 24, 33, 34, 39, 39, 44, 46, 46, 49, 49, 49, 49, 53, 60, 74, 75, 75, 84, 85, 85, 89, 89, 100, 110, 110, 112, 112, 118, 125, 189, 189, 246, 246, 259, 259, 263, 290, 291], "ζ = 1/4*": [11, 11, 18, 18, 22, 28, 34, 35, 35, 44, 44, 45, 49, 49, 56, 56, 58, 58, 72, 75, 75, 80, 84, 84, 90, 90, 101, 107, 107, 114, 114, 117, 127, 186, 186, 249, 249, 258, 258, 263, 288, 292], "ζ = 1/2": [-4, -4, 21, 21, 23, 30, 32, 32, 41, 44, 44, 49, 49, 49, 49, 61, 61, 66, 67, 72, 72, 77, 86, 86, 88, 88, 101, 106, 106, 115, 115, 116, 128, 184, 184, 252, 252, 256, 256, 263, 287, 293]}}, "density_of_states": {"bin_width_cm-1": 20, "percent_of_modes": [1, 15, 22, 14, 11, 13, 2, 0, 0, 4, 3, 0, 7, 3, 5], "percent_imaginary": "<0.1"}, "mean_frequency_cm-1": null, "zero_point_energy_meV_per_atom": null, "vibrational_entropy_J_per_K_mol_atoms": null, "isochoric_heat_capacity_J_per_K_mol_atoms": null}, "structure": {"cell": {"a": 7.546, "c": 9.373}, "sites": [["Cs", "1a", 0, 0, 0], ["Cs", "2d", "1/3", "2/3", 0.339], ["Bi", "2d", "1/3", "2/3", 0.8084], ["Cl", "3e", 0.5, 0, 0], ["Cl", "6i", 0.1663, 0.8337, 0.661]], "relaxed_in": "r²SCAN+rVV10", "starting_structure": "a calculated one from the Materials Project"}, "ground_state": {"method": "r²SCAN+rVV10", "program": "our DFT code", "energy_above_hull_meV_per_atom": 0, "magnetic_order": "none"}, "notes_on_the_results": {"notes": ["It isn't settled whether any mode is imaginary. The lowest calculated mode is 4i cm⁻¹ at A. That mode's stiffness is within the calculation's noise of zero. It has 85% of its kinetic energy on Cl. Cl moves furthest.", "The optical frequencies at Γ are without the shift of the longitudinal modes, which takes none above the highest.", "The sums over the modes don't count as values, since they need every mode to be real, which is in doubt. With every imaginary mode taken as a real one of the same size, the sums over the zone give a mean frequency of 105 cm⁻¹, a zero-point energy of 19.5 meV per atom, and at 298 K an entropy of 48.9 and a heat capacity of 24.1 J/(K·mol of atoms). The lowest gap in the spectrum runs from 128 to 183 cm⁻¹.", "The remaining notes are on the crystal's structure and ground state.", "The crystal's relaxation began in space group P321 with 14 atoms in the primitive cell, and ended within 0.03 Å of the higher symmetry of space group P-3m1."]}, "run_times": {"this_property": ["Our DFT code, r²SCAN+rVV10 single point (14 atoms, 48 k-points): 19 s on 4 vCPUs (AMD EPYC).", "Our DFT code, r²SCAN+rVV10 single point, 47 runs: from 9 s (14 atoms, 48 k-points) to 28 s (28 atoms, 24 k-points) on 16 vCPUs (AMD EPYC), summing to 13 min.", "Our DFT code, r²SCAN DFPT permittivity and Born charges with their ground state (14 atoms, 18 k-points, further k-points of its own for the field's response): 18 s on 16 vCPUs (AMD EPYC).", "phonopy, phonon spectrum and thermal properties from given force constants (14 atoms): 5 s on 4 vCPUs (Intel Xeon).", "phonopy, phonon density of states from given force constants (14 atoms): 2 s on 4 vCPUs (Intel Xeon).", "phonopy, phonon dispersion from given force constants (14 atoms): 1 s on 4 vCPUs (Intel Xeon).", "Together these used 3.7 vCPU-hours."]}}